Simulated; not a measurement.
{"formula": "Cs2NaLiTe2", "space_group": "P-4m2", "property": "band gap", "method": {"name": "HSE06, without phonons or spin–orbit coupling, but for the values that name the coupling", "program": "dft", "known_error": "In our tests on 150 semiconductors to which it gave 1 to 4 eV, HSE06 missed the measured gap by 0.3 eV on average, and was up to about 1 eV too narrow in ionic ones."}, "notes": ["The change that spin–orbit coupling makes to the gap is from HSE06 made self-consistent with it.", "In our tests on 16 gaps under 4 eV, HSE06 with the coupling was 0.2 eV narrower than measured on average, and it can be 1 eV narrower in an ionic crystal."], "values": {"band_gap_eV": 3.03, "gap_type": "indirect", "valence_top_at": "Z", "conduction_bottom_at": "Γ", "least_direct_gap_eV": 3.12, "least_direct_gap_at": "Γ", "band_gap_with_spin_orbit_eV": 2.75, "least_direct_gap_with_spin_orbit_eV": 2.86}, "structure": {"cell": {"a": 5.172, "c": 8.36}, "sites": [["Cs", "2g", 0, 0.5, 0.343], ["Na", "1a", 0, 0, 0], ["Li", "1b", 0.5, 0.5, 0], ["Te", "2g", 0, 0.5, 0.8107]], "relaxed_in": "r²SCAN+rVV10", "starting_structure": "a calculated one from the Open Quantum Materials Database"}, "ground_state": {"method": "r²SCAN+rVV10", "program": "dft", "energy_above_hull_meV_per_atom": 16, "band_gap_eV": 2.69, "band_gap_with_spin_orbit_eV": 2.44, "magnetic_order": "none"}, "run_times": {"this_property": ["HSE06 single point with band energies, 2 runs (6 atoms): 13 s (18 k-points, bands at 1 k-point) and 24 s (75 k-points, bands at 4 k-points) on 16 vCPUs (Intel Xeon).", "HSE06+SOC single point with band energies (6 atoms, 18 k-points, bands at 1 k-point): 47 s on 16 vCPUs (Intel Xeon).", "Together these used 22 vCPU-minutes."]}}